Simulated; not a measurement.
{"material": "amorphous SiO₂/largely crystalline HfO₂ with an oxide layer of 50% Nb and 50% Ta", "family": "dipole layers between amorphous silica and largely crystalline hafnia", "design": {"dopant": "Nb", "codopant": "Ta", "share": 50}, "added_cations_1e14_per_cm2": {"Nb": 3.63, "Ta": 3.63}, "method": "Learned potentials made this structure. NEP89 quenched the two films, and PET-MAD relaxed them, and then, with every mass set to 25 u, melted the middle of the stack at 5000 K, held it at 3200 K for 4.5 ps, cooled it to 1400 K in 9 ps and then to 100 K, and relaxed it. r²SCAN at 500 eV (PAW, Γ point, dipole correction) then relaxed it for up to 12 steps, towards 0.12 eV/Å. Atoms tagged 0 stayed where the potentials put them, and those tagged 2 moved as one body. The undoped stacks' and crystalline oxides' values were calculated beforehand in the DFT code, with the same PAW files. A threshold shift is the vacuum step of a blank, which is the same stack with a layer of HfO₂, less this stack's.", "check_against_measurements": "This method missed its check: for six elements, differences between mean shifts were 0.32 V off, where 0.25 was allowed and predicting no change gives 0.44. That supports a large change's direction, and not its size. The other quantities are unchecked. No measured shift was compared for Nb.", "limits": "There is no silicon channel, gate metal or fixed charge, and the layer was put at the interface by hand. The potentials have no explicit long-range electrostatics. PET-MAD's energies favour large dipoles more than r²SCAN's do, so it probably exaggerates differences between layers. The slab's free faces can set its gap. The melt's height is fixed by an assumed volume for each oxide, which the added thickness mostly repeats.", "note": "This is one small glass. Its step scatters from glass to glass by 0.6 to 1.2 V, depending on the layer, so only the mean of many is a prediction. A state's shares are as the DFT code divides it among the atoms, and another division would give other shares.", "zero_of_the_shifts": "The blank only adds HfO₂ to HfO₂, which should shift nothing, yet its vacuum step lies 0.26 ± 0.05 V from that of the stack with no layer, for an unknown cause. So the zero of these shifts is unsure by about that much, and those from the blank were mostly more negative than the measured ones. This layer's mean shift is negative from the blank and positive from the stack with no layer, so the calculation doesn't show which way it moves a threshold.", "threshold_shift_of_all_cells_V": {"mean": -0.201, "standard_error": 0.067, "cells": 128, "mean_from_the_stack_with_no_layer": 0.063}, "r2SCAN": {"vacuum_step_hafnia_less_silica_eV": -1.382, "slab_gap_eV": 3.394, "highest_filled_state_shares": {"O": 0.95, "Si": 0.0, "Hf": 0.04, "Nb": 0.0, "Ta": 0.0}, "lowest_empty_state_shares": {"O": 0.34, "Si": 0.01, "Hf": 0.02, "Nb": 0.54, "Ta": 0.09}, "threshold_shift_V": -0.546, "largest_force_left_eV_per_angstrom": 0.114, "dopants": {"Nb": {"effective_coordination_number": 4.51, "oxygen_bond_angstrom": 1.917, "share_of_its_oxygens_on_Si": 0.35, "share_of_its_oxygens_on_Hf": 0.41}, "Ta": {"effective_coordination_number": 4.87, "oxygen_bond_angstrom": 1.926, "share_of_its_oxygens_on_Si": 0.11, "share_of_its_oxygens_on_Hf": 0.78}}, "Si_O_Si_bridges": 44, "oxygens_on_one_Si": 8, "O_O_bonds": 0}, "structure_from_the_learned_potentials": {"cell_angstrom": [10.5, 10.5, 30.0], "elements": "O O O O Si O O Si Si Si O O Si O O O O Si Si O O O O O Si Si O Si O O O O O Si Si Si O Si Si Si Si O O O O O O Si O O O O O O O O O O Si Si Si O O Si O O Si O O O Si O O O O O Hf O O Hf O O O O Hf O O O O O O O Hf O Hf O Hf O O Hf O O Hf Hf Hf Hf O Hf Hf O O Hf O O Hf O O O O O O Hf Hf O Hf O O O O O Hf Hf Hf O O Hf O Hf O O Hf O O O O Nb O O O O O O Nb O Nb Ta Ta O O O O Ta O Ta O O O O Nb O O O", "tags": "1011010000011000100100010110010101111111100011011001010111101110100100012111122221221221111122111222111211122112121221212111211212122222122112221111111111111111111111111111", "positions_angstrom": [[1.73, 6.189, 10.624], [8.428, 9.501, 7.466], [1.366, 2.53, 9.543], [0.908, 5.907, 13.13], [6.46, 1.243, 5.99], [7.748, 6.767, 11.02], [7.334, 5.438, 5.707], [0.918, 10.482, 6.504], [5.293, 10.36, 8.235], [8.407, 6.592, 6.165], [3.147, 2.494, 6.073], [8.667, 5.105, 12.719], [7.723, 8.374, 11.252], [2.041, 4.934, 6.043], [6.105, 4.55, 7.957], [6.341, 0.931, 7.582], [5.088, 10.165, 9.833], [0.314, 2.493, 8.317], [7.405, 8.448, 8.162], [1.204, 9.432, 12.684], [0.814, 1.424, 7.227], [8.409, 8.034, 5.335], [5.873, 8.886, 7.773], [4.757, 5.171, 10.206], [0.693, 5.272, 6.911], [6.014, 2.64, 13.76], [5.892, 2.712, 12.168], [3.574, 0.929, 6.118], [9.287, 2.164, 8.71], [5.431, 2.741, 9.661], [3.861, 0.274, 7.594], [1.897, 9.689, 10.151], [2.281, 0.068, 5.606], [0.546, 9.399, 9.298], [4.958, 9.18, 11.132], [1.924, 5.38, 12.0], [5.931, 5.903, 12.554], [0.499, 6.416, 9.619], [9.162, 1.366, 10.125], [8.465, 5.32, 11.108], [2.231, 10.167, 11.675], [7.872, 6.982, 7.658], [10.147, 10.115, 5.556], [5.003, 0.852, 5.32], [6.76, 10.171, 16.56], [10.459, 7.936, 9.67], [0.218, 3.897, 7.576], [6.647, 2.737, 10.744], [2.026, 1.269, 11.79], [9.927, 5.966, 6.14], [1.153, 6.205, 8.139], [4.57, 7.617, 10.87], [7.592, 0.254, 5.33], [3.772, 9.821, 12.029], [3.555, 4.084, 8.084], [7.608, 1.423, 10.571], [6.387, 9.056, 11.896], [7.559, 4.081, 10.578], [1.132, 2.439, 11.152], [6.264, 4.364, 6.325], [4.708, 6.127, 11.504], [9.916, 10.452, 9.838], [9.808, 5.42, 10.165], [4.898, 4.13, 8.997], [10.032, 2.145, 11.277], [6.743, 2.852, 5.875], [3.355, 4.049, 6.458], [1.59, 3.801, 11.862], [0.94, 9.397, 7.708], [4.732, 4.597, 5.77], [8.635, 9.6, 5.857], [7.652, 8.823, 9.705], [4.547, 9.552, 22.864], [8.484, 9.362, 19.021], [9.741, 0.75, 13.698], [9.168, 4.416, 17.2], [7.175, 8.02, 16.359], [7.316, 0.806, 24.624], [2.018, 9.55, 22.658], [0.776, 2.552, 24.247], [7.316, 7.808, 24.636], [8.518, 6.03, 19.146], [7.315, 4.301, 24.63], [4.872, 4.306, 24.673], [4.208, 0.781, 19.13], [4.872, 7.8, 24.675], [4.551, 2.554, 22.859], [8.461, 7.744, 21.041], [5.577, 9.922, 19.61], [8.522, 4.317, 21.048], [3.123, 4.307, 20.97], [5.651, 7.867, 17.57], [6.021, 2.553, 24.253], [9.794, 9.552, 22.867], [4.474, 4.166, 19.372], [3.184, 7.815, 20.992], [7.153, 2.654, 20.605], [4.874, 0.805, 24.675], [7.267, 6.061, 22.675], [6.019, 9.552, 24.256], [0.674, 7.865, 20.687], [3.115, 9.502, 18.966], [0.144, 3.059, 16.502], [0.77, 6.053, 24.249], [1.68, 2.5, 20.475], [1.746, 9.591, 20.495], [0.707, 0.784, 20.46], [3.433, 7.803, 23.144], [6.015, 6.054, 24.256], [0.383, 3.032, 18.597], [8.119, 3.247, 18.948], [8.68, 7.804, 23.158], [5.967, 7.594, 20.479], [7.265, 9.554, 22.671], [7.06, 5.942, 20.579], [4.55, 6.055, 22.856], [10.128, 4.306, 24.678], [7.021, 5.756, 16.191], [2.069, 7.806, 24.622], [5.845, 4.327, 20.965], [9.796, 6.056, 22.863], [1.959, 6.105, 20.514], [7.275, 9.465, 20.526], [3.222, 0.819, 20.963], [3.436, 4.304, 23.141], [8.634, 9.447, 15.217], [7.98, 0.84, 20.998], [2.022, 2.555, 22.658], [9.654, 0.982, 16.619], [2.069, 4.3, 24.615], [4.498, 7.969, 19.171], [3.438, 0.803, 23.142], [8.684, 4.305, 23.156], [10.129, 0.804, 24.676], [9.798, 2.556, 22.864], [0.774, 9.55, 24.248], [0.577, 9.206, 18.418], [8.686, 0.804, 23.153], [2.069, 0.801, 24.612], [6.22, 5.138, 18.705], [9.683, 7.733, 19.296], [2.02, 6.059, 22.662], [10.127, 7.801, 24.68], [7.271, 2.559, 22.669], [6.946, 1.35, 14.104], [10.143, 9.52, 16.839], [3.443, 5.674, 12.42], [8.922, 8.804, 12.254], [0.592, 4.264, 20.791], [0.688, 9.222, 15.384], [2.025, 2.482, 16.121], [6.527, 7.558, 14.53], [7.13, 5.852, 14.054], [4.256, 0.895, 17.079], [10.044, 9.564, 13.652], [10.222, 5.147, 14.4], [3.872, 2.464, 16.25], [3.536, 6.074, 19.114], [7.196, 2.472, 16.552], [3.061, 2.6, 18.965], [5.574, 2.258, 19.478], [7.247, 4.232, 17.329], [0.495, 5.982, 18.991], [9.784, 4.442, 19.359], [6.589, 4.024, 14.365], [9.68, 3.37, 14.708], [9.154, 7.886, 17.147], [4.571, 2.409, 14.497], [7.812, 0.839, 15.702], [8.939, 6.467, 14.749], [0.84, 4.918, 15.841], [4.79, 3.788, 17.189]]}, "structure_after_r2SCAN": {"cell_angstrom": [10.5, 10.5, 30.0], "elements": "O O O O Si O O Si Si Si O O Si O O O O Si Si O O O O O Si Si O Si O O O O O Si Si Si O Si Si Si Si O O O O O O Si O O O O O O O O O O Si Si Si O O Si O O Si O O O Si O O O O O Hf O O Hf O O O O Hf O O O O O O O Hf O Hf O Hf O O Hf O O Hf Hf Hf Hf O Hf Hf O O Hf O O Hf O O O O O O Hf Hf O Hf O O O O O Hf Hf Hf O O Hf O Hf O O Hf O O O O Nb O O O O O O Nb O Nb Ta Ta O O O O Ta O Ta O O O O Nb O O O", "tags": "1011010000011000100100010110010101111111100011011001010111101110100100012111122221221221111122111222111211122112121221212111211212122222122112221111111111111111111111111111", "positions_angstrom": [[1.656, 6.155, 10.65], [8.428, 9.501, 7.466], [1.349, 2.51, 9.56], [0.881, 5.846, 13.181], [6.46, 1.243, 5.99], [7.616, 6.694, 10.952], [7.334, 5.438, 5.707], [0.918, 10.482, 6.504], [5.293, 10.36, 8.235], [8.407, 6.592, 6.165], [3.147, 2.494, 6.073], [8.607, 5.083, 12.684], [7.674, 8.294, 11.233], [2.041, 4.934, 6.043], [6.105, 4.55, 7.957], [6.341, 0.931, 7.582], [5.074, 10.141, 9.833], [0.314, 2.493, 8.317], [7.405, 8.448, 8.162], [1.19, 9.334, 12.681], [0.814, 1.424, 7.227], [8.409, 8.034, 5.335], [5.873, 8.886, 7.773], [4.731, 5.16, 10.202], [0.693, 5.272, 6.911], [5.939, 2.488, 13.725], [5.848, 2.598, 12.132], [3.574, 0.929, 6.118], [9.287, 2.164, 8.71], [5.398, 2.719, 9.636], [3.861, 0.274, 7.594], [1.888, 9.646, 10.155], [2.281, 0.068, 5.606], [0.537, 9.382, 9.294], [4.932, 9.158, 11.134], [1.877, 5.343, 12.018], [5.882, 5.784, 12.552], [0.457, 6.398, 9.609], [9.145, 1.347, 10.111], [8.397, 5.281, 11.067], [2.198, 10.115, 11.684], [7.872, 6.982, 7.658], [10.147, 10.115, 5.556], [5.003, 0.852, 5.32], [6.579, 9.931, 16.509], [10.435, 7.922, 9.652], [0.218, 3.897, 7.576], [6.614, 2.669, 10.717], [1.955, 1.213, 11.813], [9.927, 5.966, 6.14], [1.153, 6.205, 8.139], [4.538, 7.589, 10.906], [7.592, 0.254, 5.33], [3.751, 9.808, 12.033], [3.555, 4.084, 8.084], [7.582, 1.366, 10.527], [6.367, 9.02, 11.887], [7.522, 4.013, 10.562], [1.092, 2.401, 11.164], [6.264, 4.364, 6.325], [4.67, 6.089, 11.515], [9.918, 10.442, 9.839], [9.744, 5.413, 10.133], [4.898, 4.13, 8.997], [9.988, 2.136, 11.275], [6.743, 2.852, 5.875], [3.355, 4.049, 6.458], [1.555, 3.76, 11.883], [0.94, 9.397, 7.708], [4.732, 4.597, 5.77], [8.635, 9.6, 5.857], [7.662, 8.804, 9.706], [4.341, 9.318, 22.8], [8.215, 9.089, 18.914], [9.69, 0.585, 13.614], [8.993, 4.191, 17.125], [7.042, 7.825, 16.373], [7.11, 0.572, 24.56], [1.812, 9.316, 22.594], [0.57, 2.318, 24.182], [7.11, 7.574, 24.572], [8.326, 5.804, 19.064], [7.11, 4.067, 24.566], [4.667, 4.072, 24.609], [4.007, 0.55, 19.044], [4.666, 7.566, 24.611], [4.346, 2.32, 22.795], [8.27, 7.516, 20.97], [5.355, 9.686, 19.576], [8.336, 4.088, 20.98], [2.93, 4.066, 20.906], [5.494, 7.63, 17.545], [5.815, 2.319, 24.189], [9.588, 9.318, 22.803], [4.276, 3.926, 19.306], [2.989, 7.597, 20.929], [6.965, 2.415, 20.53], [4.668, 0.571, 24.611], [7.061, 5.827, 22.611], [5.814, 9.318, 24.192], [0.484, 7.636, 20.624], [2.915, 9.272, 18.88], [0.019, 2.865, 16.44], [0.565, 5.819, 24.185], [1.49, 2.27, 20.424], [1.555, 9.37, 20.43], [0.51, 0.565, 20.432], [3.227, 7.568, 23.08], [5.81, 5.819, 24.192], [0.196, 2.81, 18.537], [7.929, 3.035, 18.88], [8.474, 7.57, 23.093], [5.771, 7.349, 20.417], [7.06, 9.32, 22.607], [6.867, 5.706, 20.511], [4.344, 5.82, 22.792], [9.922, 4.072, 24.613], [6.885, 5.598, 16.167], [1.863, 7.572, 24.558], [5.657, 4.09, 20.895], [9.59, 5.822, 22.799], [1.769, 5.88, 20.45], [7.061, 9.228, 20.461], [3.023, 0.583, 20.891], [3.23, 4.07, 23.077], [8.543, 9.298, 15.193], [7.78, 0.599, 20.922], [1.817, 2.321, 22.594], [9.464, 0.816, 16.578], [1.863, 4.066, 24.551], [4.303, 7.746, 19.115], [3.232, 0.569, 23.077], [8.478, 4.071, 23.092], [9.923, 0.57, 24.612], [9.593, 2.322, 22.799], [0.568, 9.316, 24.184], [0.362, 9.062, 18.428], [8.48, 0.57, 23.089], [1.863, 0.566, 24.548], [6.033, 4.893, 18.635], [9.49, 7.509, 19.238], [1.814, 5.825, 22.598], [9.921, 7.567, 24.616], [7.065, 2.324, 22.605], [6.853, 1.179, 14.061], [9.992, 9.349, 16.809], [3.398, 5.641, 12.42], [8.893, 8.62, 12.245], [0.398, 4.038, 20.742], [0.596, 9.096, 15.393], [1.858, 2.228, 16.019], [6.476, 7.409, 14.511], [7.076, 5.702, 14.044], [4.116, 0.694, 17.004], [10.012, 9.411, 13.627], [10.172, 5.01, 14.394], [3.709, 2.245, 16.154], [3.347, 5.841, 19.07], [6.974, 2.25, 16.519], [2.862, 2.359, 18.909], [5.378, 2.012, 19.429], [7.084, 4.024, 17.262], [0.308, 5.758, 18.935], [9.601, 4.218, 19.305], [6.547, 3.854, 14.352], [9.633, 3.226, 14.617], [9.054, 7.68, 17.09], [4.478, 2.255, 14.423], [7.633, 0.621, 15.684], [8.87, 6.279, 14.8], [0.735, 4.741, 15.874], [4.538, 3.585, 17.13]]}, "run_times": ["melt and quench of 2 cells with the learned potential PET-MAD, 64 runs (172 atoms): 2,566 to 5,999 s each on 4 vCPUs (AMD EPYC, Intel Xeon).", "r²SCAN relaxation, 128 runs (172 atoms): 135 to 1,030 s each on 16 vCPUs (AMD EPYC, Intel Xeon).", "HSE06 single point, 4 runs (172 atoms): 442 to 1,088 s each on 16 vCPUs (AMD EPYC, Intel Xeon)."]}